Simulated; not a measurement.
{"formula": "Ca2Nb2O7", "space_group": "Fd-3m", "property": "vacancy", "of": {"defect": "O vacancy", "site": ["O", "8a", 0.125, 0.125, 0.125], "charge": 0}, "method": {"name": "r²SCAN supercell, relaxed in a fixed cell", "program": "dft", "known_error": "In 25 pure metals the vacancy's energy was 0.3 eV from the measured one on average and up to 1.1 eV off, and O's in twelve oxides 0.8 eV and up to 1.9; no alloy or metallic compound was checked, and of magnetic compounds only two oxides, whose O vacancies were 0.3 and 0.9 eV too high."}, "notes": ["It is in a supercell of 88 atoms that repeats every 10.4 Å.", "In the compound the chemical potential of O is at most its element's, and wherever it is lower, the vacancy costs less by as much.", "This functional tends to spread electrons that may really be localised, with a distortion and a deep level, and no starting structure was made to localise one.", "Only the neutral defect was calculated, though in a crystal with a gap a charged one may cost less.", "An element's sites are numbered in the order in which the structure lists them.", "The remaining notes are on the crystal's structure and ground state.", "A real form can lie above another if it is made at high pressure or temperature. DFT can also misrank two forms, as r²SCAN puts rutile above anatase, and hcp Co above bcc.", "The gap in r²SCAN is typically 20 to 30% too narrow, by our tests."], "caution": "Some of these results are doubtful; see the notes after them.", "structure": {"origin_choice": 2, "cell": {"a": 10.435}, "sites": [["Ca", "16c", 0, 0, 0], ["Nb", "16d", 0.5, 0.5, 0.5], ["O", "8a", 0.125, 0.125, 0.125], ["O", "48f", 0.4325, 0.125, 0.125]], "relaxed_in": "r²SCAN", "starting_structure": "a calculated one from the Materials Project"}, "values": {"formation_energy_with_its_atom_put_in_its_element_eV": 5.3, "the_same_with_no_atom_moved_eV": 6.01, "element_as": "O₂ molecules", "change_of_net_moment_muB": null}, "ground_state": {"method": "r²SCAN", "program": "dft", "energy_above_hull_meV_per_atom": 40, "magnetic_order": "none"}, "notes_on_the_results": {"notes": ["Of the sites that DFT relaxed, the cheapest is O1.", "Relaxing moves the nearest atoms: 4 Ca by 0.17 Å outwards on average.", "It has a moment of 1.56 μB. This cell's electrons don't divide between the spins in whole numbers, as a lone defect's would, so its moment is unsure. The crystal's gap in r²SCAN is 1.98 eV, and the vacancy leaves 2.0 electrons in the conduction band or near it. Electrons or holes crowd the band of so small a cell, and an estimate of that, 0.17 eV, has been taken off the energy. Even so, the vacancy's energy can lie 0.5 eV from a lone one's.", "A learned potential (PET-OMat) gave DFT its first guess. It finds the crystal itself ready to distort, which may be its own error, so it didn't look for other minima, and one may be lower. A further site was relaxed only with that potential, which can't rule out O2.", "The remaining notes are on the crystal's structure and ground state.", "The crystal lies 40 meV per atom above another structure of this formula, in space group Pna2_1."]}, "run_times": {"this_property": ["The learned potential PET-OMat, relaxations of a supercell with a vacancy (87 atoms, 2 defect positions): 77 s on 16 vCPUs (AMD EPYC).", "r²SCAN relaxation in a fixed cell, 3 runs (4 k-points): from 16 s (88 atoms, 4 steps) to 40 s (87 atoms, spin-polarised, 7 steps) on 16 vCPUs (AMD EPYC), summing to 74 s.", "r²SCAN single point, 5 runs: from 3 s (22 atoms, 16 k-points) to 83 s (87 atoms, 4 k-points, spin-polarised) on 4 vCPUs (AMD EPYC), summing to 3.5 min.", "r²SCAN single point (87 atoms, 3×3×3 k-mesh, spin-polarised): 57 s on 16 vCPUs (AMD EPYC).", "Together these used 70 vCPU-minutes.", "Its runs, timed or not, include those on the perfect crystal, but not any shared ones behind its element's energy."]}}